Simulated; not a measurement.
{"formula": "Cs2BaNp2S7", "space_group": "I4/mmm", "property": "Mössbauer parameters", "of": {"nucleus": "237Np"}, "method": {"name": "r²SCAN+rVV10", "program": "dft", "known_error": "In our tests its isomer shifts missed 6 measured ones by 6 mm/s on average, of a range of 92."}, "notes": ["The parameters are for atoms at rest. They are calculated with harder PAW data than usual. Velocities are for the γ ray of 59.54 keV. The coupling is eQVzz, for the ground level's tabulated quadrupole moment Q of +3886 mb (Stone, IAEA, INDC(NDS)-0833, 2021).", "The isomer shift is against NpAl₂, from the density at the nucleus by a straight line that is fitted to the measured shifts of 6 sites. So few sites, of which only one is in a metal, make the known error itself unsure. The one of Np(VI) was missed by 16 mm/s when it was left out of the fit. We haven't compared this nucleus's calculated couplings with measured ones.", "Spin–orbit coupling is left out, which can move the gradients at and beside Np. In our tests it moved some heavy elements' by next to nothing, and Bi's in Bi₂Se₃ by over half.", "The gradients are those of the magnetic state, whose order, uneven filling of the orbitals or slight distortion can give a site a gradient or an asymmetry that the structure's symmetry forbids.", "The remaining notes are on the crystal's structure and ground state.", "A partly filled 5f shell has several states in r²SCAN, and a calculation can end in one that is up to 0.1 eV per atom above the lowest, with another gap and another ranking of the magnetic orders.", "The ground state's moments on neptunium are the spins alone, without the orbital moments that spin–orbit coupling brings. The real moments on neptunium, and their order, may be quite different, or they may vanish.", "r²SCAN puts the filled 5f levels of neptunium too high and the empty ones too low, so the real gap may be much wider than r²SCAN's.", "With spin–orbit coupling a gap in r²SCAN+rVV10 is usually too narrow, so it needn't be nearer the real one than the gap without.", "r²SCAN+rVV10 can choose the wrong magnetic order, or give one to a crystal that really has none."], "caution": "The crystal's structure or ground state is in some doubt; see the notes after the results.", "structure": {"cell": {"a": 5.23, "c": 27.024}, "sites": [["Cs", "4e", 0, 0, 0.1836], ["Ba", "2a", 0, 0, 0], ["Np", "4e", 0, 0, 0.4052], ["S", "2b", 0, 0, 0.5], ["S", "4e", 0, 0, 0.3148], ["S", "8g", 0, 0.5, 0.0854]], "relaxed_in": "r²SCAN+rVV10", "starting_structure": "a calculated one from the Alexandria database"}, "values": {"sites": {"Np": {"isomer_shift_mm_per_s": -22, "quadrupole_coupling_mm_per_s": null}}}, "ground_state": {"method": "r²SCAN+rVV10", "program": "dft", "energy_above_hull_meV_per_atom": 70, "magnetic_order": "antiferromagnetic"}, "notes_on_the_results": {"notes": ["At Np the calculation gives a quadrupole coupling eQVzz of +24.51 mm/s, from Vzz = +12.5 at 18° to its shortest bond (to S) and η = 0.06, with Vzz in 10²¹ V/m².", "No quadrupole coupling is given as a value, since the f shell may be partly filled, and this calculation can't be relied on for which of its orbitals are filled.", "No hyperfine field is given, since at Np it usually comes mostly from the 5f electrons' orbital moment, which needs spin–orbit coupling.", "The remaining notes are on the crystal's structure and ground state.", "In its magnetic order, a distortion strains the crystal by up to 0.5% and shifts atoms by up to 0.02 Å, which is averaged out in the structure that is given."]}, "run_times": {"this_property": ["r²SCAN+rVV10 single point with electric field gradients (24 atoms, 60 k-points, spin-polarised, 800 eV cutoff): 8.5 min on 16 vCPUs (Intel Xeon)."]}}